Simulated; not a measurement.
{"formula": "YPd4CuZn2", "space_group": "R-3m", "property": "Bader charges", "method": {"name": "r²SCAN, with Bader's analysis of the density", "program": "our DFT code", "known_error": "In our tests on over 100 crystals, our DFT code's and VASP's mean charges of an element differed by 0.01 e in the median, and by about 0.3 e at most, in perchlorates, where our DFT code's match a calculation with all the electrons."}, "notes": ["Sites are numbered by element in the order of the structure's list, and are given only where an element's atoms differ by 0.05 e or more.", "A Bader charge is not an oxidation state: in a salt it's usually smaller, and in an alloy it also counts how the atoms share the space.", "Our own script averages the atoms' charges, and gives any maximum of the density on a bond between two like atoms of a non-metal or metalloid to those atoms.", "Electrons between the atoms, as in an electride, count as an atom's unless the density has a maximum there."], "structure": {"cell": {"a": 4.316, "c": 23.608}, "sites": [["Y", "3a", 0, 0, 0], ["Pd", "6c", 0, 0, 0.1271], ["Pd", "6c", 0, 0, 0.3945], ["Cu", "3b", 0, 0, 0.5], ["Zn", "6c", 0, 0, 0.2397]], "relaxed_in": "r²SCAN", "starting_structure": "a calculated one from the Alexandria database"}, "values": {"mean_charges_e": {"Y": 1.74, "Pd": -0.66, "Cu": 0.22, "Zn": 0.34}, "charges_of_unlike_sites_e": {"Pd1": -0.47, "Pd2": -0.86}, "mean_basin_volumes_Å3": {"Y": 14.5, "Pd": 18.9, "Cu": 11.3, "Zn": 12.7}}, "ground_state": {"method": "r²SCAN", "program": "our DFT code", "energy_above_hull_meV_per_atom": 94, "magnetic_order": "none"}, "run_times": {"this_property": ["Our DFT code, r²SCAN single point with Bader charges (8 atoms, 864 k-points): 33 s on 4 vCPUs (Intel Xeon)."]}}